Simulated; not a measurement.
{"formula": "Y4CrOS6", "space_group": "Pmn2_1", "property": "dielectric response", "method": {"name": "r²SCAN finite displacements for the vibrations and the Born charges, by forces and Berry phases, and HSE06 perturbation theory for the electronic permittivity, at 0 K, in its magnetic order", "program": "dft", "known_error": "In our tests of this method on magnetic insulators in which HSE06 gave a value, most of them with a U, the electronic permittivity was typically 5% from the measured one (12 crystals, whose mean errors reached 10%), and the static one typically 7% (15, many measured at room temperature, whose mean errors reached 21%)."}, "notes": ["Perturbation theory here doesn't take r²SCAN with spin, so the electronic permittivity is HSE06's, on the same structure.", "The indices and the reflectance, at normal incidence, hold well below the gap and above the vibrations, and the polarisability is by Clausius and Mossotti's relation. A single permittivity is a mean over directions, and the single index and the reflectance follow from the mean electronic permittivity. The principal indices are listed lowest first, and the birefringence is their spread.", "Tensors have x along a and y in the plane of a and b, and a Born tensor is that of the atom at its site's listed position, with a row for each direction of the field. An element's sites are numbered in the structure's order.", "The listed frequencies are harmonic, at Γ and transverse, with each degenerate set given once, and a negative one is imaginary. Stability away from Γ wasn't calculated.", "The remaining notes are on the crystal's structure and ground state.", "r²SCAN can choose the wrong magnetic order, or give one to a crystal that really has none.", "r²SCAN puts the magnetic metals Cr, Fe and Co too low in energy beside many of their compounds, so this crystal's energy above the hull may be too high."], "caution": "Some of these results are doubtful; see the notes after them.", "values": {"static_permittivity": null, "electronic_permittivity": 6.58, "ionic_permittivity": null, "refractive_index": 2.57, "principal_refractive_indices": [2.545, 2.547, 2.605], "birefringence": 0.059, "reflectance_below_the_gap": 0.193, "electronic_polarisability_Å3_per_formula_unit": 36.2, "static_permittivity_tensor": null, "electronic_permittivity_tensor": [[6.49, 0, 0], [0, 6.48, 0], [0, 0, 6.78]], "born_charges_e": [{"site": "Y1", "mean": 3.94, "tensor": [[3.64, 0, 0], [0, 4.45, -0.48], [0, -0.13, 3.73]]}, {"site": "Y2", "mean": 4.17, "tensor": [[3.88, 0, 0], [0, 4.54, 0.39], [0, 0.05, 4.09]]}, {"site": "Y3", "mean": 4.27, "tensor": [[4.15, 0, 0], [0, 4.24, -0.05], [0, -0.03, 4.41]]}, {"site": "Y4", "mean": 4.21, "tensor": [[4.12, 0, 0], [0, 4.16, -0.22], [0, -0.17, 4.36]]}, {"site": "Y5", "mean": 4.07, "tensor": [[4.37, 0.2, -0.36], [0.24, 3.88, -0.21], [-0.08, -0.1, 3.94]]}, {"site": "Y6", "mean": 4.08, "tensor": [[4.29, -0.33, -0.3], [-0.35, 4.07, 0.2], [-0.1, 0.08, 3.88]]}, {"site": "Cr1", "mean": 1.72, "tensor": [[1.14, 0, 0], [0, 1.34, 0.18], [0, 0.11, 2.66]]}, {"site": "Cr2", "mean": 1.73, "tensor": [[1.31, 0, 0], [0, 1.16, 0.18], [0, 0.06, 2.73]]}, {"site": "O1", "mean": -3.22, "tensor": [[-3.15, 0, 0], [0, -3.23, 0.05], [0, 0.02, -3.28]]}, {"site": "O2", "mean": -3.27, "tensor": [[-3.36, 0, 0], [0, -3.2, -0.17], [0, -0.22, -3.25]]}, {"site": "S1", "mean": -2.25, "tensor": [[-2.08, 0, 0], [0, -2.24, 0.26], [0, -0.08, -2.43]]}, {"site": "S2", "mean": -2.48, "tensor": [[-2.28, 0, 0], [0, -2.55, -0.56], [0, -0.28, -2.61]]}, {"site": "S3", "mean": -2.64, "tensor": [[-2.61, 0, 0], [0, -2.59, 0.13], [0, 0.06, -2.72]]}, {"site": "S4", "mean": -2.6, "tensor": [[-2.71, 0, 0], [0, -2.4, 0.19], [0, 0.15, -2.68]]}, {"site": "S5", "mean": -2.34, "tensor": [[-2.48, 0.22, -0.08], [0.14, -2.14, 0.24], [0.22, 0.11, -2.41]]}, {"site": "S6", "mean": -2.36, "tensor": [[-2.3, -0.1, -0.43], [-0.09, -2.27, -0.18], [-0.27, 0.06, -2.5]]}, {"site": "S7", "mean": -2.61, "tensor": [[-2.38, 0.05, -0.15], [-0.03, -2.77, -0.07], [-0.25, -0.09, -2.68]]}, {"site": "S8", "mean": -2.63, "tensor": [[-2.55, -0.07, -0.11], [-0.09, -2.6, 0.05], [-0.12, 0.09, -2.74]]}], "infrared_active_frequencies_cm-1": [-55, 23, 41, 47, 53, 65, 72, 75, 76, 85, 89, 92, 93, 99, 103, 107, 109, 111, 111, 114, 119, 121, 122, 126, 128, 130, 133, 133, 134, 147, 150, 153, 158, 160, 160, 170, 171, 174, 177, 182, 187, 188, 191, 194, 195, 199, 199, 205, 205, 206, 210, 212, 215, 216, 217, 219, 219, 221, 221, 225, 226, 227, 229, 229, 233, 239, 239, 240, 244, 246, 250, 250, 256, 259, 259, 260, 263, 264, 269, 270, 271, 271, 281, 281, 282, 282, 284, 286, 292, 297, 298, 300, 301, 302, 302, 304, 310, 316, 320, 327, 332, 411, 414, 414, 416, 426, 427, 440, 440, 443, 460], "permittivity_that_each_adds": null, "other_optical_frequencies_cm-1": [-56, 47, 59, 64, 69, 88, 102, 114, 117, 124, 145, 158, 175, 182, 193, 200, 208, 209, 223, 225, 235, 250, 256, 260, 272, 275, 283, 290, 419, 424], "highest_polar_longitudinal_frequency_cm-1": 472}, "structure": {"cell": {"a": 9.067, "b": 15.716, "c": 6.538}, "sites": [["Y", "2a", 0, 0.0496, 0], ["Y", "2a", 0, 0.45, 0.4601], ["Y", "2a", 0, 0.5836, 0.9908], ["Y", "2a", 0, 0.8996, 0.5306], ["Y", "4b", 0.1999, 0.6506, 0.4628], ["Y", "4b", 0.2072, 0.8545, 0.9946], ["Cr", "2a", 0, 0.252, 0.8199], ["Cr", "2a", 0, 0.2531, 0.3192], ["O", "2a", 0, 0.5823, 0.3333], ["O", "2a", 0, 0.9162, 0.8688], ["S", "2a", 0, 0.1256, 0.6175], ["S", "2a", 0, 0.3772, 0.0533], ["S", "2a", 0, 0.7171, 0.7374], ["S", "2a", 0, 0.7779, 0.2473], ["S", "4b", 0.1858, 0.1873, 0.0983], ["S", "4b", 0.187, 0.3113, 0.5658], ["S", "4b", 0.1942, 0.9818, 0.2902], ["S", "4b", 0.2008, 0.5176, 0.7358]], "relaxed_in": "r²SCAN", "starting_structure": "a guess, made by putting other elements into another crystal's structure, and relaxing or resizing it with learned potentials"}, "ground_state": {"method": "r²SCAN", "program": "dft", "energy_above_hull_meV_per_atom": 60, "magnetic_order": "ferrimagnetic"}, "notes_on_the_results": {"notes": ["The static permittivity is too unsure to count as a result. A vibration at Γ is imaginary, at 56i cm⁻¹, so in r²SCAN the crystal would distort, unless zero-point motion or heat holds it. The ions' response holds only at a minimum. Moving the atoms along the vibration at 56i cm⁻¹ would lower the space group to P2_1. From the electrons and the real vibrations alone, the static permittivity would be 21.2 along a, 20.7 along b and 18.4 along c, with a mean of 20.1.", "The lowest optical vibration's kinetic energy is 53% Y and 45% S, and the highest one's 85% O.", "By site, the lowest vibration's kinetic energy is 45% Y3, 16% S6, 14% S5 and 12% S8.", "Where the gap without exact exchange is narrow or closed, as it is here, HSE06's electronic permittivity can be far off.", "Whether it has a gap depends on its magnetic state, since it is a metal in at least one other that was tried.", "For comparison, the crystal was relaxed again and calculated wholly in PBEsol, with a U of 2.8 eV on Cr. Its volume there is 3.4% smaller. Its gap on the k-mesh is then 0.72 eV. That gives a mean electronic permittivity of 8.31 and no firm static one, with the lowest vibration at 62i cm⁻¹. That relaxation, and any run in PBEsol with phonons or Berry phases, count in this record's times, but not in its values.", "The remaining notes are on the crystal's structure and ground state.", "The crystal's relaxation began in space group P6_3mc with 24 atoms in the primitive cell, and didn't keep that symmetry.", "Its opposed Cr moments are equal, as in an antiferromagnet, and it counts as ferrimagnetic only because no symmetry relates their sites.", "Against the structure on which the magnetic orders were first compared, the lowest one's relaxation shifts atoms by up to 0.30 Å.", "Without a U, the gap in r²SCAN of a compound with moments on an open d shell can be several times too narrow."]}, "run_times": {"this_property": ["r²SCAN finite-difference Γ-point phonons with their ground state (48 atoms, 40 k-points, spin-polarised): 92 min on 16 vCPUs (AMD EPYC).", "r²SCAN single point with Berry-phase polarisation, 85 runs (48 atoms, 72 k-points, spin-polarised): 1.8 to 4.0 min each on 16 vCPUs, summing to 4.1 h.", "HSE06 single point (48 atoms, 12 k-points, spin-polarised): 3.5 min on 16 vCPUs (AMD EPYC).", "HSE06 DFPT permittivity and Born charges with their ground state (48 atoms, 12 k-points, further k-points of its own for the field's response, spin-polarised): 28 min on 32 vCPUs (AMD EPYC).", "PBEsol+U single point, 2 runs (48 atoms, 12 k-points, spin-polarised): 58 to 65 s each on 4 vCPUs (AMD EPYC).", "PBEsol+U single point, 2 runs (48 atoms, spin-polarised): 46 s (48 k-points) and 70 s (64 k-points) on 16 vCPUs (AMD EPYC).", "PBEsol+U search for the lowest filling of the orbitals (48 atoms, 4 k-points, spin-polarised, light settings): 79 s on 16 vCPUs (AMD EPYC).", "PBEsol+U relaxation (48 atoms, 24 k-points, spin-polarised, 7 steps): 84 s on 16 vCPUs (AMD EPYC).", "PBEsol+U single point with band energies, 2 runs (48 atoms, 48 k-points, spin-polarised): 93 s (bands at 64 k-points) and 94 s (bands at 30 k-points) on 16 vCPUs (AMD EPYC).", "PBEsol+U DFPT Γ-point phonons, permittivity and Born charges with their ground state (48 atoms, 24 k-points, further k-points of its own for the field's response, spin-polarised): 21 min on 16 vCPUs (AMD EPYC).", "Together these used 114 vCPU-hours."]}}